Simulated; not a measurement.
{"formula": "CuVO3F", "space_group": "P-1", "property": "band gap and magnetic moments under pressure", "method": {"name": "r²SCAN, from cells of slightly less and more volume with the shape and atoms relaxed, at 0 K", "program": "dft", "known_error": "In our tests of r²SCAN on nine mostly stiff crystals without moments, the gap's dE/d ln V was on average 1.0 eV from the measured one and its dE/dP 7 meV per GPa, though a soft crystal's error per GPa can be many times that, and those tests say nothing of a magnet's slopes."}, "notes": ["The remaining notes are on the crystal's structure and ground state.", "r²SCAN can choose the wrong magnetic order, or give one to a crystal that really has none."], "caution": "Some of these results are doubtful; see the notes after them.", "values": {"gap_slope_with_pressure_meV_per_GPa": null, "gap_slope_with_log_volume_eV": null, "least_direct_gap_slope_with_log_volume_eV": null, "log_moment_slope_with_log_volume": 0.01, "hydrostatic_bulk_modulus_GPa": 94.0}, "structure": {"cell": {"a": 3.514, "b": 6.377, "c": 6.368, "alpha": 67.47, "beta": 87.75, "gamma": 83.04}, "sites": [["Cu", "2i", 0.2161, 0.3448, 0.2054], ["V", "2i", 0.2419, 0.1676, 0.7871], ["O", "2i", 0.1869, 0.3941, 0.887], ["O", "2i", 0.2224, 0.3075, 0.513], ["O", "2i", 0.2527, 0.9157, 0.1448], ["F", "2i", 0.312, 0.8576, 0.7415]], "relaxed_in": "r²SCAN", "starting_structure": "a calculated one from the Open Quantum Materials Database"}, "ground_state": {"method": "r²SCAN", "program": "dft", "energy_above_hull_meV_per_atom": 0, "band_gap_eV": 1.43, "magnetic_order": "antiferromagnetic"}, "notes_on_the_results": {"notes": ["With 2% less and more volume (steps of 0.02 in ln V), and the shape and atoms relaxed, in the same magnetic order, the pressure changes by +2.02 and −1.74 GPa, which is a bulk modulus of 94.0 GPa. Each 1% of volume changes a by 0.24%, b by 0.59% and c by 0.14%, and the angles too.", "The r²SCAN gap changes by −59 meV when squeezed and by +49 meV when stretched. Those make no single slope. The squeezed side alone gives a dE/d ln V of 2.94 eV and the stretched side 2.43, and neither counts as a result.", "The least direct gap changes by −60 meV when squeezed and by +47 meV when stretched. Those make no single slope. The squeezed side alone gives a dE/d ln V of 2.99 eV and the stretched side 2.36, and neither counts as a result.", "The integral of the spin density's size, which is 0.16 μB per atom, changes by −0.05% when squeezed and by +0.01% when stretched, so d ln m/d ln V is 0.01.", "The remaining notes are on the crystal's structure and ground state.", "Without a U, the gap in r²SCAN of a compound with moments on an open d shell can be several times too narrow."]}, "run_times": {"this_property": ["r²SCAN relaxation in a fixed cell, 11 runs (12 atoms, 324 k-points, spin-polarised): from 41 s (2 steps) to 2.4 min (6 steps) on 16 vCPUs (AMD EPYC), summing to 16 min.", "r²SCAN single point with band energies, 3 runs (12 atoms, 324 k-points, spin-polarised): from 34 s (bands at 111 k-points) to 41 s (bands at 107 k-points) on 16 vCPUs (AMD EPYC), summing to 1.9 min.", "Together these used 4.7 vCPU-hours."]}}